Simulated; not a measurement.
{"formula": "Rb2AgVS4", "space_group": "Fddd", "property": "Seebeck coefficient against doping and temperature", "of": {"carriers": "electrons"}, "method": {"name": "Boltzmann equation at a constant relaxation time, on HSE06's bands with spin–orbit coupling, as our own script fitted them to its levels and r²SCAN's", "program": "The DFT code and BoltzTraP2 26.3.1", "known_error": "In our only tests with gaps over 1 eV in r²SCAN, on three oxides and TiCoSb, whose gaps reach 2.2 eV, it fell short of all 14 measured coefficients, typically by a third."}, "notes": ["BoltzTraP2 interpolated the bands from 111 k-points that symmetry leaves distinct, and misses further points near the edges by about 3 meV.", "Each mass is that of one parabolic band with as many electrons and the same conductivity or Seebeck coefficient.", "The values without an axis are for grains of all orientations side by side.", "While one sign of carrier conducts, the coefficient depends on how the relaxation time changes with energy, and not on its length. The second set of values has scattering in proportion to the density of states, which in doped crystals missed measurements by more, nearly always falling short, and sometimes had the wrong sign.", "Doping only moves the Fermi level in the static crystal's bands, which is crude at 10²¹ per cm³. Phonon drag and polarons are left out, and whether the crystal can be so doped or so heated isn't calculated.", "The remaining notes are on the crystal's structure and ground state.", "r²SCAN+rVV10 puts Cu's and Ag's filled d levels too high, so such a compound's gap is typically 0.6 to 1.1 eV too narrow, and can close."], "caution": "Some of these results are doubtful; see the notes after them.", "structure": {"origin_choice": 2, "cell": {"a": 5.784, "b": 13.261, "c": 22.892}, "sites": [["Rb", "16g", 0.125, 0.125, 0.4439], ["Ag", "8a", 0.125, 0.125, 0.125], ["V", "8b", 0.125, 0.125, 0.625], ["S", "32h", 0.0796, 0.2773, 0.9309]], "relaxed_in": "r²SCAN+rVV10", "starting_structure": "a measured one from the Crystallography Open Database"}, "values": {"net_doping_per_cm3": [1e+18, 1e+19, 1e+20, 1e+21], "seebeck_coefficient_microvolt_per_K": {"300 K": [-700, -501, -302, -102], "600 K": [-759, -561, -363, -167], "900 K": [-799, -601, -403, -206]}, "seebeck_coefficient_with_scattering_by_density_of_states_microvolt_per_K": {"300 K": [-687, -488, -288, -66], "600 K": [-723, -525, -325, -121], "900 K": [-763, -565, -366, -168]}, "seebeck_coefficient_by_axis_microvolt_per_K": {"a": {"300 K": [-696, -497, -299, -107], "600 K": [-764, -566, -368, -174], "900 K": [-804, -605, -407, -210]}, "b": {"300 K": [-719, -520, -320, -106], "600 K": [-765, -566, -368, -169], "900 K": [-803, -605, -407, -210]}, "c": {"300 K": [-683, -484, -285, -87], "600 K": [-742, -544, -346, -151], "900 K": [-784, -586, -388, -192]}}, "conductivity_over_relaxation_time_1e18_per_ohm_m_s": {"300 K": [0.0073, 0.073, 0.74, 7.3], "600 K": [0.0055, 0.055, 0.54, 4.8], "900 K": [0.0038, 0.038, 0.37, 3.3]}, "conductivity_over_relaxation_time_by_axis_1e18_per_ohm_m_s": {"a": {"300 K": [0.0088, 0.088, 0.89, 8.7], "600 K": [0.0067, 0.067, 0.66, 5.9], "900 K": [0.0047, 0.047, 0.47, 4.2]}, "b": {"300 K": [0.0071, 0.071, 0.73, 8.2], "600 K": [0.0058, 0.058, 0.58, 5.2], "900 K": [0.0041, 0.041, 0.41, 3.7]}, "c": {"300 K": [0.0059, 0.059, 0.59, 5.1], "600 K": [0.0039, 0.039, 0.38, 3.2], "900 K": [0.0025, 0.025, 0.24, 2.1]}}, "fermi_level_above_the_conduction_band_bottom_eV": {"300 K": [-0.16, -0.1, -0.03, 0.06], "600 K": [-0.36, -0.24, -0.12, 0.01], "900 K": [-0.59, -0.42, -0.24, -0.05]}, "conductivity_mass_in_electron_masses": {"300 K": [3.9, 3.9, 3.8, 3.9], "600 K": [5.1, 5.2, 5.2, 5.9], "900 K": [7.5, 7.5, 7.6, 8.4]}, "seebeck_mass_in_electron_masses": {"300 K": [4.9, 4.9, 4.8, 3.7], "600 K": [3.9, 3.9, 3.9, 3.6], "900 K": [3.6, 3.6, 3.5, 3.4]}, "highest_power_factor_over_relaxation_time_1e10_W_per_m_K2_s": {"300 K": 9.8, "600 K": 14, "900 K": 14}, "doping_at_that_power_factor_per_cm3": {"300 K": 4e+20, "600 K": 8e+20, "900 K": 1e+21}, "seebeck_coefficient_at_that_power_factor_microvolt_per_K": {"300 K": -174, "600 K": -189, "900 K": -206}, "gap_of_these_bands_eV": 2.36}, "ground_state": {"method": "r²SCAN+rVV10", "program": "dft", "energy_above_hull_meV_per_atom": 0, "magnetic_order": "none"}, "notes_on_the_results": {"notes": ["The bands are r²SCAN's, corrected by a fit to HSE06's own levels at 48 k-points. Near the edges the fit misses a point that is left out of it by about 16 meV, on average.", "The bands have a gap of 2.36 eV, against a gap of 1.57 eV in r²SCAN with spin–orbit coupling.", "Within 0.3 eV of their bottom, the conduction bands have minima at Γ (one valley), at the zone-boundary point k = (0, 0, 1) (one valley, 0.03 eV higher), at Γ (one valley, 0.10 eV higher), at the zone-boundary point k = (0, 1, 0) (one valley, 0.12 eV higher) and further off at other points. Here k is in the reciprocal axes of the conventional cell. Near the conduction band's bottom the fit misses one of HSE06's own levels by 49 meV, so a valley there may be only the fit's, and the electrons' masses and coefficients may be well off. Valleys with a barrier of under 15 meV between them count as one.", "The highest power factor is sought among the dopings of 10¹⁷ to 10²¹ per cm³ that give the coefficient the carriers' own sign, and leave the Fermi level within 0.5 eV of the gap. At 900 K it is still rising at one of those limits."]}, "run_times": {"this_property": ["r²SCAN single point, 2 runs (16 atoms): 10 s (20 k-points) and 21 s (120 k-points) on 4 vCPUs (AMD EPYC).", "r²SCAN single point with band energies, 2 runs (16 atoms, 20 k-points): 20 s (bands at 30 k-points) and 21 s (bands at 43 k-points) on 16 vCPUs (Intel Xeon).", "r²SCAN single point with band energies (16 atoms, 20 k-points, bands at 16 k-points): 16 s on 4 vCPUs (AMD EPYC).", "r²SCAN+SOC single point with band energies, 5 runs (16 atoms, 20 k-points): from 14 s (bands at 6 k-points) to 42 s (bands at 51 k-points) on 16 vCPUs (AMD EPYC), summing to 2.5 min.", "Gaussian-process model of a hybrid's correction to the bands, 4 runs: 1 to 2 s each on 4 vCPUs (Intel Xeon), summing to 5 s.", "HSE06+SOC single point with band energies, 4 runs (16 atoms, 12 k-points, light settings): from 78 s (bands at 9 k-points) to 2.0 min (bands at 12 k-points) on 32 vCPUs (AMD EPYC), summing to 6.6 min.", "BoltzTraP2, band interpolation and Boltzmann transport (16 atoms, 16 bands, 111 irreducible k-points): 4 s on 4 vCPUs (Intel Xeon).", "BoltzTraP2, band interpolation and search for valleys (16 atoms, 16 bands, 111 irreducible k-points): 2 s on 4 vCPUs (Intel Xeon).", "Together these used 4.4 vCPU-hours."]}}